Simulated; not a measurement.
{"film": "amorphous In–Ga oxide (In:Ga = 1:1)", "defect": "one H in an oxygen vacancy", "series": "Single H atoms in oxygen vacancies in amorphous In–Ga oxide (In:Ga = 1:1), from site to site", "method": "Plane-wave PAW DFT in our DFT code, at the one k-point (¼, ¼, ¼) and at the film's own fixed lattice. r²SCAN found the structures, with the middle of a smooth cutoff at 330 eV in the searches and then at 540 eV. HSE06, DD-PBE0 and HISS are single points at those structures, at 510 eV. DD-PBE0 has 1/ε∞ = 0.275 of exact exchange, by the film's calculated ε∞, and HISS is a double range-separated hybrid. An even number of electrons was relaxed without spin, and then tested for a lower magnetic state in r²SCAN, but in the hybrids only at saddles with a narrow gap. \"HSE06, relaxed\" is no single point, but has each structure converged again in HSE06. At each charge DFT relaxed starting structures about the site, and for a full shell that stayed there a learned potential proposed more. The lowest form at the site was taken, which needn't be the lowest in the cell. Where hops were searched, it then settled, step by step, into any lower minimum that it reaches with its electrons kept, either over less than 0.2 eV or, if that minimum is no hop away, by a way no higher than its lowest hop. Values are for the settled form unless they say otherwise. Only forms with the H on metal were searched, and a hydroxyl beside trapped electrons may lie lower. Further electrons count as the defect's if a metal within 4.2 Å of the H has a good share of them, so their trap may be a new bond beside it. Some starts at −1 moved metals or an O by 1 to 3 Å to make room for one, and how fast such a form arises is unknown. The learned potential followed up only the first round of those starts, and only where that gave a new or lower form. A formation energy has the Fermi level at the conduction edge, counts O from ½O₂ and H from ½H₂ at rest, and has Kumagai and Oba's correction for a charge's images. A level (q/q′) is the Fermi level at which those charges tie. Levels are counted from the same method's conduction edge in the perfect cell, with its atoms at rest, so a negative one is in the gap and a positive one in the band. That edge is at Γ, from a 2×2×2 mesh. Electrons that spread over more than a quarter of the atoms are the band's, and give no value. Atoms' shares and charges, lengths and harmonic wavenumbers are r²SCAN's. A free energy adds the ideal gas and three modes for each atom that comes or goes, and no other change in the film's vibrations or edges. To see whether the glass itself had relaxed, each full shell's form was undone, with any missing O put back in the best of up to 25 holes. A form one hop away wasn't, and may include such a gain. It's the end of one of the lowest few hops, and others may end lower. In, Ga and Zn count as bonded to O within 2.65, 2.35 and 2.5 Å, and to H within 2.45, 2.2 and 2.25. A bond to O is broken or made if it passes that by 0.15 Å on both sides. Coordinates are in Å from the O, the vacant site, the H or the middle of two H.", "film's_making": "The film is modelled by 8 cubic, periodic and stoichiometric cells of 180 atoms, with no surface and no hydrogen of their own. A learned potential cooled each from a melt, at 10 K/ps from 1,900 to 700 K, at no pressure. r²SCAN relaxed the cells to zero pressure, though a cube keeps a shear stress of about 1 GPa, and aged them: it put a vacancy (neutral, and +2) or a proton at each O, or a hydride beside each metal atom, relaxed, undid that and relaxed again, and kept any form that was over 0.04 eV lower with no O–O or metal–metal bond. A wider search can still find lower ones. A sputtered or ALD film isn't made so, and its structure may differ.", "known_errors": "At 34 sites r²SCAN's search was repeated with twice the effort and another seed. Of their 60 forms, 49 kept their energy within 0.05 eV. Seven came out lower, by up to 0.4 eV (about 30% of r²SCAN's gap), and four higher, by up to 0.75. Forms in five compositions were relaxed again in cells eight times as large, in r²SCAN at the lower cutoff and with no new search. Some bare vacancies then gave their electrons to the band, and fell by 0.4 to 1.5 eV (30% of r²SCAN's gap or more), so the small cell can hold forms that a film wouldn't. They were all three neutral ones whose filled level lay within 0.3 eV of the conduction edge, three of 13 from there to 0.7, and seven of nine at +1 within 0.6, but none of 13 deeper forms. With electrons kept at the defect, 39 levels moved by 0.05 eV (root mean square; 4% of that gap), and 81 formation energies by 0.06, but 20 others, in which more than five atoms move over 0.5 Å, by 0.18 (15%). At the same structures, 16 r²SCAN levels differed in VASP by 0.04 eV, and 40 formation energies by 0.07 (root mean squares; 3 and 5% of the gap). From each method's conduction edge, 29 levels lay on average 0.57 eV higher in r²SCAN than in the RPA with G₀W₀'s edge, and 0.40 higher in HSE06 (19 and 14% of G₀W₀'s gap). DD-PBE0's and HISS's differed from the RPA's by 2 and 5% of it (root mean squares), though their gaps are 17% wider. Those tests were made before starts that rearrange the film were added at −1. With about twice the starts, that form's energy then stayed within 0.05 eV at 11 of 16 sites, fell at two, by up to 0.7 eV (about half of r²SCAN's gap), and rose at three, by up to 0.5. In cells eight times as large, 20 forms with two electrons trapped beside one H were relaxed again too. Five of the nine whose filled level lay over r²SCAN's conduction edge or within 0.3 eV of it gave them to the band, but none of 11 deeper ones. With their electrons kept, their levels moved by 0.05 eV (root mean square; 3% of r²SCAN's gap). ", "lab_check": "We found no measured thermodynamic level or formation energy of this defect in an amorphous film, so those and their trends with composition are unchecked. In crystalline ZnO, r²SCAN makes H on an O site a shallow donor, as is observed. Five of hydrogen's harmonic wavenumbers in crystalline ZnO and In₂O₃ were 5.3% from measured ones in r²SCAN (root mean square, with the stretches' anharmonicity taken out), which just misses our bar of 5%. This defect's two were 8% low and 5% high. HSE06's gap of amorphous InGaZnO₄ is 21% under measured ones, and DD-PBE0's and HISS's are 8 to 9% over.", "cell": {"atoms": "In36 Ga36 O108", "side_Å": 13.21, "film's_density_g/cm³": 6.02}, "site": "cell 5, site 125 (InGa2), an O that was chosen at random, apart from its cell's others", "that_O_in_the_perfect_film": {"its_metals_(and_how_many_O_each_has)": "Ga at 1.84 Å (4 O), Ga at 1.85 Å (4 O), In at 2.18 Å (5 O)", "Bader_charge_e": -1.33, "electron's_potential_energy_over_the_mean_at_O_eV": -0.23}, "cell's_gap_eV": {"r²SCAN": 1.53, "HSE06": 2.55, "DD-PBE0": 3.49, "HISS": 3.51, "HSE06, relaxed": 2.64}, "calculated_static_permittivity_in_the_correction": 12.9, "charges": [{"charge": "+1", "starting_structures": "25", "hydrogen_is": "H on metal", "hydrogen": [{"nearest_O_Å": 2.652, "its_metals": "Ga at 1.74 Å (3 O), Ga at 1.76 Å (3 O)", "Bader_charge_e": -0.49}], "from_the_chosen_site_Å": 0.24, "film's_change": {"furthest_move": "In by 0.26 Å"}, "atoms_within_3.5_Å_xyz": "H 0.00 0.00 0.00; Ga 0.02 -0.78 1.56; Ga -0.75 1.59 0.08; O -0.68 1.72 1.90; In 0.69 -0.96 -2.40; O -2.35 1.09 -0.75; O -1.71 -0.73 2.14; O 1.45 -0.21 2.52; O 0.56 -2.50 1.40; O 1.96 -1.88 -1.10; O 0.14 2.89 -0.74; O 1.30 0.99 -2.57; O 3.19 1.18 0.06; O -1.21 -0.70 -3.12; O -2.11 -2.70 0.14; In 2.16 2.38 -1.27", "H's_wavenumbers_cm⁻¹": [1351, 1187, 687], "formation_energy_eV": {"r²SCAN": 3.87, "HSE06": 3.93, "DD-PBE0": 4.36, "HISS": 4.61, "HSE06, relaxed": 3.97}, "of_which_the_images'_correction_in_r²SCAN_eV": 0.11, "a_lower_form_one_hop_away": {"hop": "from H on metal to a hydroxyl", "formation_energy_eV": {"r²SCAN": 3.36, "HSE06": 3.36, "DD-PBE0": 3.82, "HISS": 4.18, "HSE06, relaxed": 3.4}}, "to_add_for_a_free_energy_eV": {"for its H, against 0.05 bar of H₂": {"100 °C": 0.32, "250 °C": 0.44}, "note": "Those two gases can't be in equilibrium together. In H₂, water sets a far lower potential for O, which wasn't calculated."}}, {"charge": "0", "starting_structures": "11, of which 9 gave electrons to the conduction band", "hydrogen_is": "H on metal", "hydrogen": [{"nearest_O_Å": 2.539, "its_metals": "Ga at 1.70 Å (4 O), In at 1.93 Å (4 O)", "Bader_charge_e": -0.47}], "trapped_electrons": {"of_the_highest_filled_level": "Ga with 3 O has 26% (and gains 0.45 e), Ga with 4 O has 12% (and gains 0.23 e)", "closest_of_those_metals": "Ga–Ga at 2.73 Å, against 3.19 in the perfect film"}, "from_the_chosen_site_Å": 0.6, "film's_change": {"furthest_move": "O by 1.23 Å", "move_over_0.5_Å": "4 O, 2 In and 1 Ga", "bonds_broken": "2 In–O and 1 Ga–O", "bonds_made": "2 In–O and 3 Ga–O"}, "trapped_electrons'_Kohn–Sham_level_eV": {"r²SCAN": -0.63, "HSE06": -1.23, "DD-PBE0": -2.1, "HISS": -1.9, "HSE06, relaxed": -1.23}, "formation_energy_eV": {"r²SCAN": 5.5, "HSE06": 5.53, "DD-PBE0": 5.62, "HISS": 6.15, "HSE06, relaxed": 5.5}}, {"charge": "−1", "starting_structures": "109, of which 46 gave electrons to the conduction band, 8 trapped their charge elsewhere in the film and 1 went to another place or bonding", "hydrogen_is": "H on metal", "hydrogen": [{"nearest_O_Å": 2.521, "its_metals": "Ga at 1.83 Å (4 O), In at 1.88 Å (4 O)", "Bader_charge_e": -0.46}], "trapped_electrons": {"of_the_highest_filled_level": "Ga with 3 O has 21% (and gains 0.66 e), Ga with 4 O has 18% (and gains 0.54 e)", "closest_of_those_metals": "Ga–Ga at 2.43 Å, against 3.19 in the perfect film"}, "from_the_chosen_site_Å": 0.81, "film's_change": {"furthest_move": "O by 1.55 Å", "move_over_0.5_Å": "4 O, 2 In and 1 Ga", "bonds_broken": "2 In–O and 1 Ga–O", "bonds_made": "2 In–O and 3 Ga–O"}, "atoms_within_3.5_Å_xyz": "H 0.00 0.00 0.00; Ga 0.38 0.14 1.79; In 0.81 0.06 -1.69; O 0.69 1.98 1.41; O 0.87 -1.67 1.79; O 2.40 -1.00 -0.86; O -1.38 0.20 2.40; O -1.91 -1.96 0.57; O -0.98 0.22 -2.75; O -2.21 1.98 -0.35; Ga -0.31 -2.81 0.98; O 1.60 1.98 -1.87; Ga -2.83 -0.42 1.41; Ga -0.97 2.89 0.96; Ga -2.03 1.63 -2.21; O 0.58 -3.33 -0.55", "H's_wavenumbers_cm⁻¹": [1441, 813, 754], "trapped_electrons'_Kohn–Sham_level_eV": {"r²SCAN": -0.97, "HSE06": -1.66, "DD-PBE0": -2.53, "HISS": -2.33, "HSE06, relaxed": -1.73}, "formation_energy_eV": {"r²SCAN": 5.09, "HSE06": 4.85, "DD-PBE0": 4.53, "HISS": 5.06, "HSE06, relaxed": 4.8}, "of_which_the_images'_correction_in_r²SCAN_eV": 0.06, "to_add_for_a_free_energy_eV": {"note": "Those two gases can't be in equilibrium together. In H₂, water sets a far lower potential for O, which wasn't calculated."}}], "level_(+1/−1)_from_the_conduction_edge_eV": {"r²SCAN": 0.61, "HSE06": 0.46, "DD-PBE0": 0.09, "HISS": 0.23, "HSE06, relaxed": 0.41}, "that_level_with_the_lower_forms_one_hop_away_eV": {"r²SCAN": 0.86, "HSE06": 0.74, "DD-PBE0": 0.36, "HISS": 0.44, "HSE06, relaxed": 0.7}, "stable_charge_at_the_conduction_edge,_before_any_hop": {"r²SCAN": "+1", "HSE06": "+1", "DD-PBE0": "+1", "HISS": "+1", "HSE06, relaxed": "+1"}, "those_methods_agree_on_it": true, "formation_energy_of_this_site's_vacancy_with_no_H,_before_any_settling_elsewhere,_by_charge_eV": {"+2": {"r²SCAN": 4.1, "HSE06": 4.47, "DD-PBE0": 5.36, "HISS": 5.92, "HSE06, relaxed": 4.55}, "0": {"r²SCAN": 3.8, "HSE06": 3.75, "DD-PBE0": 3.85, "HISS": 4.45, "HSE06, relaxed": 3.75}}, "energy_of_filling_it_from_H₂,_for_each_H,_with_electrons_at_the_conduction_edge_eV": {"from charge 0 to +1": {"r²SCAN": 0.08, "HSE06": 0.18, "DD-PBE0": 0.52, "HISS": 0.16, "HSE06, relaxed": 0.22}, "from charge +2 to +1": {"r²SCAN": -0.23, "HSE06": -0.54, "DD-PBE0": -0.99, "HISS": -1.31, "HSE06, relaxed": -0.58}}, "note_on_the_runs": "A run of rough relaxations has up to four, with the time of all and the steps of the longest.", "run_times": ["rough r²SCAN relaxations of a search, in our DFT code, 12 runs (180 atoms): 52 to 397 s each on 8 vCPUs (AMD EPYC, Intel Xeon).", "relaxations with a learned potential, and not DFT, 2 runs (180 atoms): 5 to 9 s each on one shared H100.", "rough r²SCAN relaxations of a search, in our DFT code, 59 runs (180 atoms): 127 to 4,030 s each on 4 vCPUs (AMD EPYC, AMD EPYC 9755, Intel Xeon).", "r²SCAN relaxation and single point, in our DFT code, 6 runs (180 atoms): 200 to 724 s each on 8 vCPUs (AMD EPYC, AMD EPYC 9755).", "single points in HSE06, DD-PBE0, HISS, with the search for lower states, in our DFT code (180 atoms): 873 s on 16 vCPUs (AMD EPYC).", "HSE06 relaxation and single point, in our DFT code (180 atoms): 541 s on 16 vCPUs (AMD EPYC).", "single points in HSE06, DD-PBE0, HISS, with the search for lower states, in our DFT code, 2 runs (180 atoms): 41 to 42 s each on one H200.", "HSE06 relaxation and single point, in our DFT code, 2 runs (180 atoms): 21 to 33 s each on one H200.", "r²SCAN force constants by finite differences, in our DFT code, 3 runs (180 atoms): 243 to 318 s each on 8 vCPUs (AMD EPYC, AMD EPYC 9755).", "single points in HSE06, DD-PBE0, HISS, with the search for lower states, in our DFT code, 2 runs (180 atoms): 42 to 198 s each on one H100.", "HSE06 relaxation and single point, in our DFT code, 2 runs (180 atoms): 28 to 69 s each on one H100.", "the molecule O₂ in each method, in our DFT code (2 atoms): 256 s on 8 vCPUs (AMD EPYC).", "the molecule H₂ in each method, in our DFT code (2 atoms): 149 s on 8 vCPUs (AMD EPYC).", "single points in r²SCAN, HSE06, DD-PBE0, HISS, with the search for lower states, in our DFT code (180 atoms): 144 s on one H200.", "single points in HSE06, with the search for lower states, in our DFT code (180 atoms): 40 s on one H200."]}